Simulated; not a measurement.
{"property": "formation energy and charge levels of a defect in a 2D semiconductor or insulator", "host": "monolayer h-BN (honeycomb)", "formula": "BN", "defect": "Cd on a site of B beside a vacancy on a site of N", "symbol": "Cd_B–v_N", "series": ["Atoms on a site of B, beside a vacancy on a site of N, in monolayer h-BN, with what is put in changing", "Monolayers with Cd on the site of a cation beside a vacancy on the site of an anion, with the host changing"], "method": "Plane-wave PAW DFT in our DFT code, on a free-standing monolayer that repeats only in its plane, with no symmetry and no vibrations. r²SCAN+rVV10 made 68 rough relaxations in a cell of 50 sites at one k-point, from different sites, remade bonds, random moves and net spins, and from the lowest neutral shapes among 120 relaxations in the learned potential PET-MAD and in another. r²SCAN+rVV10 relaxed the lowest few at each charge in the main cell of 162 sites at Γ, and HSE06, which has no dispersion here, relaxed the lowest few of those, and each charge's shape at the next. r²SCAN+rVV10 also tried HSE06's lowest. rev-vdW-DF2 relaxed only r²SCAN+rVV10's lowest, or failing that HSE06's. Each of these three functionals has its own lattice, which is held. Forces were brought under 0.025 eV/Å. The charges from −2 to +2 were tried. The screened hybrid is a single point on HSE06's structure. It is r²SCAN with a share of exact exchange that follows the sheet's calculated screening, from 18% at short range to 100% at long range. Spin–orbit coupling is only in the values that name it, which are single points with any moment along the normal. Each listed charge's lowest state in the main cell was tested by our DFT code's search for lower electronic states. A charged cell is corrected to a lone defect by our own form of the dielectric-slab correction (after Komsa and others, Phys. Rev. X 4, 031044), with r²SCAN+rVV10's static polarisabilities and the far atoms' potentials.", "lab_check_and_known_error": "This kind missed its lab check for levels, sites and ionisation energies, and passed it for the type of doping. The levels were measured by tunnelling in Mo and W dichalcogenides on substrates, while these sheets are free, and are themselves uncertain by 0.1 to 0.35 eV. With spin–orbit shifts added, HSE06's one-electron levels missed 21 measured depths by 0.30 eV on average (14% of the gap, against a mark of 10%), mostly by being shallower, and ordered 87% of clearly different pairs rightly. Its charge transition levels missed 12 by 0.29 eV (15%), the screened hybrid's by 0.27 (14%), and both ordered only 55% rightly. HSE06 had the measured type of doping in 24 of 26 cases, and the site, shape or spin in 10 of 14, some of them measured on thicker crystals, and two hosts' ionisation energies missed by 3% on average. Before doubtful measurements were set aside those were 25 of 29, 10 of 15 and, for three hosts, 6%. No formation energy was checked against a measurement. In r²SCAN+rVV10, and mostly in Mo and W dichalcogenides, a cell about twice as large moved formation energies and levels by 0.02 eV on average (under 1% of the mean energy or gap), though a shallow carrier's can move by 0.2. In that functional VASP repeated 49 formation energies to 0.02 eV on average (0.7% of their mean size), and 99 levels to under 0.01 eV (0.3% of the gap). In 59 cases from across this kind, a search with three times the starts found an HSE06 state that was over 0.1 eV lower (4% of a typical gap) at 10 of 195 charges, by up to 0.85 eV, though at none in a Mo or W dichalcogenide.", "definitions": "A defect counts as named while its guests stay near their sites and no other atom leaves its own by most of a bond. Other defects of the same atoms, such as swaps, weren't searched in full. Charge transition levels are thermodynamic, between the lowest shapes and spins found at each charge, and include the weakly screened energy of charging a sheet in vacuum. Of the band gaps, only the screened hybrid's and G₀W₀'s have that energy too, so a level just beyond another method's edge (a negative depth) can be inside a free sheet's gap. The screened hybrid's depths can be a few tenths of an eV too large, as its gap is mostly wider than G₀W₀'s and lacks spin–orbit coupling. A substrate or a dielectric would narrow the gap, and make donors and acceptors shallower. A carrier spreads over the cell if its mean weight on the outer half of the atoms is over 60% of that on all. A charge that is only such a carrier isn't counted, and a method that doesn't hold a charge has no value for its levels. A defect that is positive at mid-gap acts as a donor, and one that is negative as an acceptor, while a neutral one may still be a deep trap. There two charges are given where a level lies within 0.1 eV, and a neutral defect's spread carrier counts as given up. The screening length is 2π times the in-plane polarisability. One-electron levels are Kohn–Sham eigenvalues above that method's valence band, aligned by the far atoms with no charge correction. They're among the ten bands on either side of the last filled one, less those that spread over the cell. Without spin or spin–orbit coupling each holds two electrons. HSE06's solid reservoirs have r²SCAN+rVV10's cells, which are scaled to its own minimum unless they hold layers, chains or molecules. In a limit that is rich in one of the host's elements, the monolayer sets the other's, and no further compound is considered. A method in which the monolayer is unstable against its elements has no such limits. Heights count from the bent sheet, and nearest atoms are in Å from the defect's middle, with z along the normal. Moments are Hirshfeld's. A small v is a vacancy.", "notes": ["The bottom of this sheet's conduction band is a weakly bound state near the vacuum level, so depths from it are less sure.", "Cd_B–v_N(+1) bends or strains the whole cell, so its energy depends on the cell's size.", "Cd_B–v_N(-1) bends or strains the whole cell, so its energy depends on the cell's size.", "Cd_B–v_N(-2) bends or strains the whole cell, so its energy depends on the cell's size.", "At the charge +2, HSE06 didn't hold a further hole at the defect."], "host_values": {"lattice_constants_Å": {"HSE06": [2.495], "r²SCAN+rVV10": [2.499], "rev-vdW-DF2": [2.509]}, "bonds_in_HSE06_Å": {"B–N": [1.44]}, "band_gap_eV": {"HSE06": 5.67, "screened hybrid": 7.72, "r²SCAN+rVV10": 5.21, "rev-vdW-DF2": 4.36, "r²SCAN+rVV10 with spin–orbit coupling": 5.21, "G₀W₀ from r²SCAN, on HSE06's structure": 7.34}, "valence_band_from_the_vacuum_eV": {"HSE06": -6.57, "screened hybrid": -7.85, "r²SCAN+rVV10": -6.04, "rev-vdW-DF2": -5.97, "r²SCAN+rVV10 with spin–orbit coupling": -6.04}, "static_screening_length_in_r²SCAN+rVV10_Å": 8.6, "formation_energy_eV_per_formula_unit": {"HSE06": -2.67, "r²SCAN+rVV10": -2.69, "rev-vdW-DF2": -2.55}}, "formation_energy_when_neutral_eV": {"caution": "Some of these results are doubtful; see the notes after them.", "from hcp Cd, α-B and N₂ gas": {"HSE06": 9.65, "r²SCAN+rVV10": 9.46, "rev-vdW-DF2": 9.06}, "on the two limits": "They are lower bounds, since a guest's own compounds with the host's elements may form first, which can raise them by several eV.", "B-rich, with Cd from hcp Cd": {"HSE06": 6.98, "r²SCAN+rVV10": 6.78, "rev-vdW-DF2": 6.51}, "N-rich, with Cd from hcp Cd": {"HSE06": 6.98, "r²SCAN+rVV10": 6.78, "rev-vdW-DF2": 6.51}, "notes_on_the_results": {"caution": ["The defect bends or strains the whole cell, so its energies depend on the cell's size, and a substrate would change them."]}}, "energy_to_part_it_into_its_two_neutral_defects_eV": {"HSE06": 7.08, "r²SCAN+rVV10": 6.93, "rev-vdW-DF2": 6.78}, "charge_with_the_Fermi_level_at_mid_gap": {"HSE06": "0", "screened hybrid": "0", "r²SCAN+rVV10": "0", "rev-vdW-DF2": "0"}, "charges_stable_within_the_gap": {"HSE06": [0, -1], "screened hybrid": [1, 0, -1]}, "charge_transition_levels": [{"transition": "(+1/0)", "from_the_vacuum_eV": {"HSE06": -6.88, "screened hybrid": -7.04, "r²SCAN+rVV10": -6.55, "r²SCAN+rVV10 with spin–orbit coupling": -6.55}, "above_the_valence_band_eV": {"HSE06": -0.31, "screened hybrid": 0.81, "r²SCAN+rVV10": -0.51, "r²SCAN+rVV10 with spin–orbit coupling": -0.51}, "below_the_conduction_band_eV": {"HSE06": 5.98, "screened hybrid": 6.91, "r²SCAN+rVV10": 5.71, "r²SCAN+rVV10 with spin–orbit coupling": 5.71}}, {"transition": "(0/-1)", "from_the_vacuum_eV": {"HSE06": -1.85, "screened hybrid": -1.83, "r²SCAN+rVV10": -1.78, "rev-vdW-DF2": -1.96, "r²SCAN+rVV10 with spin–orbit coupling": -1.77}, "above_the_valence_band_eV": {"HSE06": 4.71, "screened hybrid": 6.02, "r²SCAN+rVV10": 4.26, "rev-vdW-DF2": 4.01, "r²SCAN+rVV10 with spin–orbit coupling": 4.27}, "below_the_conduction_band_eV": {"HSE06": 0.95, "screened hybrid": 1.7, "r²SCAN+rVV10": 0.95, "rev-vdW-DF2": 0.35, "r²SCAN+rVV10 with spin–orbit coupling": 0.94}}, {"transition": "(-1/-2)", "caution": "Some of these results are doubtful; see the notes after them.", "from_the_vacuum_eV": {"HSE06": 0.01, "screened hybrid": 0.09, "r²SCAN+rVV10": -0.04, "rev-vdW-DF2": -0.47, "r²SCAN+rVV10 with spin–orbit coupling": -0.04}, "above_the_valence_band_eV": {"HSE06": 6.58, "screened hybrid": 7.93, "r²SCAN+rVV10": 6.0, "rev-vdW-DF2": 5.5, "r²SCAN+rVV10 with spin–orbit coupling": 6.0}, "below_the_conduction_band_eV": {"HSE06": -0.91, "screened hybrid": -0.21, "r²SCAN+rVV10": -0.79, "rev-vdW-DF2": -1.14, "r²SCAN+rVV10 with spin–orbit coupling": -0.8}, "notes_on_the_results": {"caution": ["In HSE06, the screened hybrid, r²SCAN+rVV10, rev-vdW-DF2 and r²SCAN+rVV10 with spin–orbit coupling electrons reach far into the cell's vacuum, so that state may not be bound."]}}], "agreement_of_the_methods": "HSE06, r²SCAN+rVV10 and rev-vdW-DF2 agree on the sign of the formation energy from the elements, and span 0.59 eV, or 6% of the largest. HSE06, screened hybrid, r²SCAN+rVV10 and rev-vdW-DF2 agree on its charge at mid-gap. From the vacuum, the 3 functionals' (+1/0) levels span 0.49 eV, or 9% of HSE06's gap. From the vacuum, the 4 functionals' (0/-1) levels span 0.18 eV, or 3% of HSE06's gap. From the vacuum, the 4 functionals' (-1/-2) levels span 0.56 eV, or 10% of HSE06's gap.", "states": [{"charge": 1, "method": "HSE06", "net_spin_μB": 1, "structure": "One Cd lies 0.81 Å along the normal and 0.61 Å sideways from a site of B, with 2 N at 2.08 Å and 2 B at 2.27 Å. A site of N is empty, and around it B–B is 2.70 Å, against 2.50 Å in the perfect sheet. The two sites are 1.45 Å apart. The sheet bends by 0.7 Å across the cell.", "largest_moments_μB": ["N 0.36", "N 0.28", "Cd 0.07"], "Bader_charges_e": ["Cd +0.72"], "one_electron_levels_in_the_gap_eV": {"HSE06": ["3.32: up, empty, 46% on B, 36% on Cd, 19% on N", "3.93: up, empty, 65% on B, 20% on N, 15% on Cd", "5.26: up, empty, 49% on B, 26% on N, 25% on Cd", "0.61: down, empty, 74% on N, 18% on B, 7% on Cd", "3.34: down, empty, 46% on B, 35% on Cd, 19% on N", "4.08: down, empty, 63% on B, 23% on N, 14% on Cd", "5.28: down, empty, 49% on B, 26% on N, 25% on Cd"], "r²SCAN+rVV10 with spin–orbit coupling": ["0.08: empty", "3.30 (×2): empty", "3.71: empty", "3.78: empty", "5.18 (×4): empty"]}, "charge_correction_eV": 0.9, "nearest_atoms": ["Cd 0.00 -0.07 1.44", "B -1.35 1.56 0.63", "B 1.35 1.56 0.62", "N 1.42 -1.49 0.92", "N -1.43 -1.49 0.93", "N -2.50 0.76 0.46", "N 2.50 0.76 0.47", "N -1.26 2.94 0.49", "N 1.25 2.94 0.49", "B 2.55 -0.72 0.54", "B -2.56 -0.71 0.53", "B 1.27 -2.88 0.64", "B -1.27 -2.89 0.64", "N 0.00 -3.57 0.59", "B 0.00 3.67 0.44"]}, {"charge": 0, "method": "HSE06", "net_spin_μB": 0, "structure": "One Cd lies 0.40 Å along the normal and 0.62 Å sideways from a site of B, with 2 N at 2.02 Å and 2 B at 2.15 Å. A site of N is empty, and around it B–B is 2.81 Å, against 2.50 Å in the perfect sheet. The two sites are 1.44 Å apart. The sheet bends by 0.9 Å across the cell.", "Bader_charges_e": ["Cd +0.62"], "one_electron_levels_in_the_gap_eV": {"HSE06": ["0.18: filled, 85% on N, 12% on B", "0.24: filled, 78% on N, 17% on B, 5% on Cd", "4.43: empty, 59% on B, 21% on Cd, 20% on N", "5.06: empty, 61% on B, 24% on N, 16% on Cd"], "r²SCAN+rVV10 with spin–orbit coupling": ["0.00 (×2): filled", "0.17 (×2): filled", "0.25 (×2): filled", "3.68 (×2): empty", "4.27 (×2): empty"]}, "nearest_atoms": ["Cd 0.00 -0.06 1.14", "B -1.41 1.51 0.73", "B 1.41 1.51 0.74", "N -1.46 -1.45 0.99", "N 1.46 -1.45 1.00", "N -1.27 2.91 0.57", "N 1.27 2.91 0.58", "B -1.30 -2.83 0.74", "B 1.30 -2.83 0.74", "N -2.60 0.75 0.61", "N 2.60 0.75 0.62", "B -2.62 -0.73 0.67", "B 2.62 -0.73 0.68", "B 0.00 3.62 0.53", "N 0.00 -3.53 0.70"]}, {"charge": -1, "method": "HSE06", "net_spin_μB": 1, "structure": "One Cd lies 1.41 Å along the normal and 0.52 Å sideways from a site of B, with 2 N at 2.15 Å and 2 B at 2.55 Å. A site of N is empty, and around it B–B is 2.17 Å, against 2.50 Å in the perfect sheet. The two sites are 1.44 Å apart. The sheet bends by 0.7 Å across the cell.", "largest_moments_μB": ["Cd 0.56", "B 0.11", "B 0.11"], "Bader_charges_e": ["Cd +0.59"], "one_electron_levels_in_the_gap_eV": {"HSE06": ["0.01: up, filled, 83% on N, 16% on B", "0.06: up, filled, 59% on N, 33% on B, 8% on Cd", "0.16: up, filled, 71% on N, 26% on B", "0.60: up, filled, 79% on N, 16% on B, 5% on Cd", "0.99: up, filled, 80% on N, 17% on B", "1.73: up, filled, 77% on N, 16% on B, 8% on Cd", "3.20: up, filled, 53% on Cd, 29% on B, 18% on N", "5.35: up, empty, 50% on B, 26% on Cd, 24% on N", "0.02: down, filled, 84% on N, 16% on B", "0.11: down, filled, 78% on N, 19% on B", "0.29: down, filled, 50% on N, 42% on B, 8% on Cd", "0.66: down, filled, 79% on N, 16% on B, 5% on Cd", "1.03: down, filled, 78% on N, 19% on B", "1.80: down, filled, 77% on N, 15% on B, 8% on Cd", "4.61: down, empty, 41% on B, 41% on Cd, 18% on N"], "r²SCAN+rVV10 with spin–orbit coupling": ["0.03 (×2): filled", "0.11 (×2): filled", "0.23: filled", "0.37: filled", "0.64: filled", "0.68: filled", "1.00: filled", "1.07: filled", "1.78: filled", "1.85: filled", "2.86: filled", "3.97: empty", "4.81: empty"]}, "charge_correction_eV": 0.93, "nearest_atoms": ["Cd 0.00 -0.13 1.90", "B -1.09 1.52 0.30", "B 1.09 1.52 0.30", "N 1.42 -1.43 0.93", "N -1.42 -1.43 0.93", "N 2.37 0.78 0.23", "N -2.37 0.78 0.24", "N -1.22 2.96 0.23", "N 1.22 2.96 0.23", "B 2.48 -0.70 0.42", "B -2.48 -0.70 0.42", "B 1.28 -2.80 0.68", "B -1.28 -2.80 0.68", "B 0.00 3.71 0.21", "N 0.00 -3.53 0.69"]}, {"charge": -2, "method": "HSE06", "net_spin_μB": 0, "structure": "One Cd lies 1.63 Å along the normal and 0.58 Å sideways from a site of B, with 2 N at 2.26 Å and 2 B at 2.60 Å. A site of N is empty, and around it B–B is 1.97 Å, against 2.50 Å in the perfect sheet. The two sites are 1.44 Å apart. The sheet bends by 0.7 Å across the cell.", "Bader_charges_e": ["Cd +0.20"], "one_electron_levels_in_the_gap_eV": {"HSE06": ["0.06 (×2): filled, 82% on N, 17% on B", "0.33: filled, 83% on N, 17% on B", "0.42: filled, 80% on N, 19% on B", "0.47: filled, 82% on N, 18% on B", "0.87: filled, 49% on N, 41% on B, 10% on Cd", "1.38: filled, 76% on N, 19% on B, 5% on Cd", "1.72: filled, 78% on N, 19% on B", "2.72: filled, 78% on N, 16% on B, 6% on Cd", "4.36: filled, 51% on Cd, 32% on B, 17% on N"], "r²SCAN+rVV10 with spin–orbit coupling": ["0.08 (×4): filled", "0.34 (×2): filled", "0.43 (×2): filled", "0.48 (×2): filled", "0.94 (×2): filled", "1.38 (×2): filled", "1.72 (×2): filled", "2.78 (×2): filled", "3.92 (×2): filled"]}, "charge_correction_eV": 3.83, "nearest_atoms": ["Cd 0.00 -0.09 2.10", "B -0.99 1.49 0.28", "B 0.99 1.49 0.28", "N -1.38 -1.44 0.92", "N 1.38 -1.44 0.92", "N -2.33 0.75 0.19", "N 2.33 0.75 0.19", "B -2.44 -0.71 0.40", "B 2.44 -0.71 0.40", "N -1.21 2.95 0.24", "N 1.21 2.95 0.24", "B 1.27 -2.80 0.69", "B -1.27 -2.80 0.69", "B 0.00 3.70 0.22", "N 0.00 -3.56 0.71"]}], "run_times": ["r²SCAN+rVV10 single point in our DFT code (50 atoms): 9 s on 4 vCPUs (AMD EPYC).", "r²SCAN+rVV10 rough relaxations of the search, up to eight in turn, in our DFT code, 15 runs (49 atoms): 19 to 865 s each on 4 vCPUs (AMD EPYC 9755).", "relaxations with a learned potential, and not DFT (49 atoms): 3 s on one shared H100.", "relaxations with the learned potential PET-MAD, and not DFT (49 atoms): 172 s on 16 vCPUs (AMD EPYC).", "r²SCAN+rVV10 single point in our DFT code, 6 runs (161 to 162 atoms): 28 to 120 s each on 16 vCPUs (AMD EPYC, AMD EPYC 9755, Intel Xeon 6975P-C).", "r²SCAN+rVV10 relaxation in our DFT code, 6 runs (161 atoms): 274 to 1,626 s each on 16 vCPUs (AMD EPYC 9755, Intel Xeon 6975P-C).", "HSE06 single point in our DFT code (162 atoms): 16 s on one H200.", "HSE06 relaxation in our DFT code, 10 runs (161 atoms): 12 to 62 s each on one H100.", "HSE06 search for a lower electronic state in our DFT code, 4 runs (161 atoms): 28 to 46 s each on one H100.", "r²SCAN+rVV10 search for a lower electronic state in our DFT code, 4 runs (161 atoms): 166 to 556 s each on 16 vCPUs (Intel Xeon 6975P-C).", "screened hybrid single point in our DFT code (162 atoms): 33 s on one H200.", "screened hybrid single point with a search for a lower electronic state in our DFT code, 4 runs (161 atoms): 49 to 93 s each on one H100.", "rev-vdW-DF2 single point in our DFT code (162 atoms): 27 s on 16 vCPUs (AMD EPYC).", "rev-vdW-DF2 relaxation with a search for a lower electronic state in our DFT code, 4 runs (161 atoms): 147 to 676 s each on 16 vCPUs (AMD EPYC 9755).", "r²SCAN+rVV10 spin–orbit single point in our DFT code (162 atoms): 14 s on one H200.", "r²SCAN+rVV10 spin–orbit single point with a search for a lower electronic state in our DFT code, 4 runs (161 atoms): 13 to 34 s each on one H100."]}